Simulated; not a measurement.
{"formula": "Bi2WO4(TeO3)2", "space_group": "C2/c", "property": "orbital make-up of the electronic states", "method": {"name": "r²SCAN+rVV10, with Löwdin's projections of the states", "program": "our DFT code", "known_error": "In our tests on 61 crystals, our DFT code and VASP agreed within 0.05 eV on a centre and 1 point on a share nine times in ten, but another choice of orbitals often changes a share by 10 to 60% of itself, and typically moves a centre by 0.1 eV, or by 0.3 for an early metal's d and 0.7 for a metal's p."}, "notes": ["Our DFT code projects the states on free atoms' orbitals, made orthogonal by Löwdin's method, and our own script averages over energy, so counts and shares are approximate.", "A shell's centre is the mean energy of the middle 80% of its filled states, over all its element's atoms, and its marks are the means around their 10% and 90% points. Its count includes its share of the bonds, so a formally empty shell has one too.", "What a shell has below the lowest energy that is counted, as in the 2s bands of N, O and F, is left out, so its count can be short.", "Energies are from the valence-band top, and states are counted down to −12 eV, or −17 for Bi 6s and Te 5s. A shell may have gaps between its marks, so its centre is a mean and needn't be a level. Weight in a distant band can pull a mark far out, and the centre too.", "The shares of the highest filled and the lowest empty state are means over any states that are degenerate with them. Those within 0.3 eV can differ, since a flatter band nearby can outweigh that state.", "The rest of the states lies in shells that aren't named, such as most elements' outer s, or in no orbital, as between the atoms. Most metals' empty p shells aren't projected on, so their neighbours' counts and shares take in part of that weight.", "These states are calculated without spin–orbit coupling, which would split Bi 6p, Te 5p and W 5d.", "The remaining notes are on the crystal's structure and ground state.", "Without spin–orbit coupling, a wide gap in r²SCAN+rVV10 of an oxide of Bi is typically within about 10% of the measured edge of absorption.", "With spin–orbit coupling a gap in r²SCAN+rVV10 is usually too narrow, so it needn't be nearer the real one than the gap without."], "caution": "The crystal's structure or ground state is in some doubt; see the notes after the results.", "values": {"filled_shells": {"Bi 6s": {"electrons_per_atom": 1.8, "centre_eV": -8.07, "lower_mark_eV": -10.5, "upper_mark_eV": -0.9}, "Bi 6p": {"electrons_per_atom": 1.2, "centre_eV": -4.12, "lower_mark_eV": -6.1, "upper_mark_eV": -1.8}, "W 5d": {"electrons_per_atom": 3.1, "centre_eV": -4.42, "lower_mark_eV": -6.0, "upper_mark_eV": -2.5}, "Te 5s": {"electrons_per_atom": 1.4, "centre_eV": -8.11, "lower_mark_eV": -10.6, "upper_mark_eV": -1.0}, "Te 5p": {"electrons_per_atom": 1.9, "centre_eV": -4.27, "lower_mark_eV": -6.1, "upper_mark_eV": -1.2}, "O 2p": {"electrons_per_atom": 4.9, "centre_eV": -2.84, "lower_mark_eV": -6.1, "upper_mark_eV": -0.8}}, "shares_within_0.3_eV_of_the_valence_band_top_percent": {"O 2p": 73, "Bi 6s": 10, "Te 5s": 6, "Te 5p": 6, "Bi 6p": 2, "W 5d": 1, "the rest": 3}, "shares_within_0.3_eV_of_the_conduction_band_bottom_percent": {"W 5d": 35, "Bi 6p": 23, "O 2p": 17, "Te 5p": 15, "Te 5s": 1, "the rest": 10}, "shares_of_the_highest_filled_state_percent": {"O 2p": 74, "Te 5s": 9, "Bi 6s": 8, "Te 5p": 6, "Bi 6p": 1, "the rest": 2}, "shares_of_the_lowest_empty_state_percent": {"W 5d": 38, "Bi 6p": 24, "O 2p": 15, "Te 5p": 14, "the rest": 8}}, "structure": {"cell": {"a": 12.478, "b": 5.584, "c": 12.224, "beta": 91.19}, "sites": [["Bi", "8f", 0.0921, 0.2443, 0.0463], ["W", "4e", 0, 0.8142, 0.25], ["Te", "8f", 0.1928, 0.2682, 0.3581], ["O", "8f", 0.0021, 0.0961, 0.8998], ["O", "8f", 0.0761, 0.3942, 0.4383], ["O", "8f", 0.1101, 0.3849, 0.7409], ["O", "8f", 0.1156, 0.1096, 0.2453], ["O", "8f", 0.2186, -0.0024, 0.4499]], "relaxed_in": "r²SCAN+rVV10", "starting_structure": "a calculated one from the Materials Project"}, "ground_state": {"method": "r²SCAN+rVV10", "program": "our DFT code", "energy_above_hull_meV_per_atom": 0, "magnetic_order": "none"}, "notes_on_the_results": {"notes": ["The remaining notes are on the crystal's structure and ground state.", "The ground state's band edges weren't searched for again with spin–orbit coupling, so its gap with that may be too wide."]}, "run_times": {"this_property": ["Our DFT code, r²SCAN+rVV10 single point with density of states (30 atoms, 75 k-points, 605-point k-mesh for the density of states): 86 s on 16 vCPUs (AMD EPYC)."]}}